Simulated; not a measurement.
{"formula": "Mg2ZrPt5", "space_group": "I4/mmm", "property": "relaxed structure and formation energy", "method": {"name": "r²SCAN", "program": "our DFT code", "known_error": "On alloys and other crystals with few anions or none in our tests, it missed measured formation enthalpies by 0.05 eV per atom and volumes by 1.5% on average. Its competing phases and elements may have used any of our builds. Put on one zero, their energies agreed within 0.13 meV per atom in nine of ten, but about one magnetic run in fifty ended in another state."}, "notes": ["A learned potential took the relaxation's first steps, and DFT finished it. No distortion of lower symmetry was looked for, except any that an order of spins or orbitals brings, so the crystal may be unstable against one.", "The values with spin–orbit coupling rest on a further run, with no atom moved. All the others leave it out. In our tests on six compounds, our DFT code and VASP differed by 0.01 eV per atom on average in the coupling's effect on the formation energy.", "The hull is built from a list of measured and predicted phases of these elements, in the same method. Most of those were relaxed by a learned potential and then loosely by DFT, which in a few left the potential's cell as it was.", "In our tests the cohesive energies of 22 transition metals missed by 0.4 eV per atom on average, and a compound carries its elements' errors in proportion.", "The states at the Fermi level are averaged over about 0.1 eV.", "A label such as Pt1 counts that element's sites, in the structure's order.", "The formation energy is relative to hcp Mg, ω-Zr (lower in r²SCAN than its usual form) and fcc Pt.", "Our list of phases has no other structure of this formula, so none was compared."], "structure": {"cell": {"a": 4.07, "c": 15.336}, "sites": [["Mg", "4e", 0, 0, 0.2516], ["Zr", "2a", 0, 0, 0], ["Pt", "2b", 0, 0, 0.5], ["Pt", "8g", 0, 0.5, 0.13]], "relaxed_in": "r²SCAN", "before_relaxation": {"source": "a calculated one from the Alexandria database", "space_group": "I4/mmm", "cell": {"a": 4.093, "c": 15.522}, "sites": [["Mg", "4e", 0, 0, 0.2514], ["Zr", "2a", 0, 0, 0], ["Pt", "2b", 0, 0, 0.5], ["Pt", "8g", 0, 0.5, 0.1298]]}}, "values": {"formation_energy_eV_per_atom": -0.967, "energy_above_hull_meV_per_atom": 48, "cohesive_energy_eV_per_atom": 5.66, "band_gap_eV": 0.0, "states_at_fermi_level_per_eV_per_atom": 0.33, "unenhanced_sommerfeld_coefficient_mJ_per_K2_per_mol_of_atoms": 0.78, "density_g_per_cm3": 14.58, "volume_Å3_per_atom": 15.87, "magnetic_order": "none", "formation_energy_with_spin_orbit_eV_per_atom": -0.933, "band_gap_with_spin_orbit_eV": 0.0, "states_at_fermi_level_with_spin_orbit_per_eV_per_atom": 0.35, "dimensions_of_bonding": 3, "is_polar": false, "nearest_neighbours_Å": {"Mg–Pt": 2.73, "Pt–Pt": 2.85, "Zr–Pt": 2.85}, "neighbours": {"Mg": "8 Pt (4 at 2.73 and 4 at 2.76 Å) and 4 Mg at 2.88 Å [cuboctahedron]", "Zr": "12 Pt (8 at 2.85 and 4 at 2.88 Å) [cuboctahedron]", "Pt1": "8 Pt at 2.85 Å and 4 Zr at 2.88 Å [cuboctahedron]", "Pt2": "4 Mg (2 at 2.73 and 2 at 2.76 Å), 2 Zr at 2.85 Å and 6 Pt (2 at 2.85 and 4 at 2.88 Å) [cuboctahedron]"}, "shortest_distances_of_other_pairs_Å": {"Mg–Zr": 3.86}, "lowest_mixture_of_other_formulas": [{"formula": "MgPt", "space_group": "P4/mmm", "share_of_atoms": 0.5, "formation_energy_eV_per_atom": -0.912, "structure_is_by_analogy": true}, {"formula": "ZrPt3", "space_group": "P6_3/mmc", "share_of_atoms": 0.5, "formation_energy_eV_per_atom": -1.119, "structure_is_from": "the Materials Project"}], "energy_above_that_mixture_meV_per_atom": 48}, "notes_on_the_results": {"notes": ["No lower state came from starting with parallel spins."]}, "run_times": {"relaxation_and_ground_state": ["The learned potential PET-MAD, first guess at the structure, which DFT may not use (8 atoms): 10 s on 4 vCPUs (AMD EPYC).", "Our DFT code, r²SCAN single point, 5 runs (8 atoms): from 7 s (64 k-points, spin-polarised) to 14 s (800 k-points) on 4 vCPUs (AMD EPYC), summing to 46 s.", "Our DFT code, r²SCAN relaxation (8 atoms, 400 k-points, 5 steps): 14 s on 4 vCPUs (AMD EPYC).", "Our DFT code, r²SCAN single point with band energies (8 atoms, 400 k-points, bands at 172 k-points): 20 s on 4 vCPUs (AMD EPYC).", "Our DFT code, r²SCAN single point with density of states (8 atoms, 147 k-points, 1,176-point k-mesh for the density of states): 13 s on 4 vCPUs (AMD EPYC).", "Our DFT code, r²SCAN+SOC single point with density of states (8 atoms, 147 k-points, 1,176-point k-mesh for the density of states): 13 s on 16 vCPUs (AMD EPYC).", "Together these used 10 vCPU-minutes."]}}